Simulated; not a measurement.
{"formula": "PbGa2NpBr8", "space_group": "P2/m", "property": "magnetic ground state among collinear orders", "method": {"name": "r²SCAN+rVV10", "program": "dft", "known_error": "On compounds of Ce, Yb and the actinides in our tests, it told rightly whether a magnet has a net moment or is an antiferromagnet in 29 of 41, and gave moments to 30 of 43 that have no magnetic order."}, "notes": ["The moments are spins alone, and a site's is that within a sphere whose radius is about 0.4 of its atom's shortest bond.", "A label such as Br2 counts that element's sites, in the structure's order.", "The values with spin–orbit coupling rest on a further run, with no atom moved and the spins started along c. All the others leave it out. A small change in an actinide's spin doesn't show that the coupling matters little.", "A partly filled 5f shell has several states in r²SCAN, and a calculation can end in one that is up to 0.1 eV per atom above the lowest, with another gap and another ranking of the magnetic orders.", "The moments on neptunium are the spins alone, without the orbital moment, which opposes the spin and is usually as large or larger. The real moments on neptunium, and their order, may be quite different, or they may vanish.", "r²SCAN puts the filled 5f levels of neptunium too high and the empty ones too low, so the real gap may be much wider than r²SCAN's, as it was by 1.5 to 2 eV in our tests of three dioxides."], "caution": "Some of these results are doubtful; see the notes after them.", "values": {"magnetic_order": "antiferromagnetic", "kind_of_order_is_decided_in_this_method": true, "net_moment_μB_per_formula_unit": 0.0, "site_moments_μB": {"Np": [3.01, -3.01], "Br2": [0.04, -0.04]}, "with_spin_orbit": {"sizes_of_spin_moments_μB": {"Np": 2.85}}, "without_it_on_the_same_k_points": {"sizes_of_spin_moments_μB": {"Np": 3.01}}, "list_of_orders": [{"order": "the ground state's order (spins opposed in all of the Np–Np pairs at 6.69 Å, all at 7.19 Å and none at 8.66 Å)", "energy_meV_per_magnetic_atom": -1.5}, {"order": "spins opposed in all of the Np–Np pairs at 6.69 Å, half at 7.19 Å and all at 8.66 Å", "energy_meV_per_magnetic_atom": -1.5}, {"order": "spins opposed in none of the Np–Np pairs at 6.69 Å, all at 7.19 Å and none at 8.66 Å", "energy_meV_per_magnetic_atom": -1.5}, {"order": "spins opposed in all of the Np–Np pairs at 6.69 Å, none at 7.19 Å and none at 8.66 Å", "energy_meV_per_magnetic_atom": -1.4}, {"order": "parallel spins", "energy_meV_per_magnetic_atom": 0}]}, "structure": {"cell": {"a": 6.755, "b": 8.686, "c": 7.111, "beta": 91.53}, "sites": [["Pb", "1a", 0, 0, 0], ["Ga", "2l", 0.5, 0.2395, 0.5], ["Np", "1b", 0, 0.5, 0], ["Br", "2m", 0.2543, 0, 0.351], ["Br", "2n", 0.2158, 0.5, 0.3272], ["Br", "4o", 0.2458, 0.2683, 0.8604]], "relaxed_in": "r²SCAN+rVV10", "starting_structure": "a calculated one from the Alexandria database"}, "ground_state": {"method": "r²SCAN+rVV10", "program": "dft", "energy_above_hull_meV_per_atom": 154}, "notes_on_the_results": {"notes": ["By their coarse meshes of k-points, the list's energies can be several meV off.", "Spins are opposed in all of the Np–Np pairs at 6.76 Å and in all at 7.11 Å. The spins form alternating (1 0 −1) layers, 5.0 Å apart. With its spins parallel, the net moment is 3.00 μB per formula unit, which counts the spin outside the spheres too.", "This is the lowest state found from nine collinear starts. The list's distances and energies, per Np, are from rougher runs with fewer k-points, on the structure relaxed from parallel spins. With the two compared states relaxed and with the full k-points, this state lies 1.4 meV per Np below parallel spins. The list leaves out further states, from −1.4 up."]}}